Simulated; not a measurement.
{"formula": "CsAgTeS3", "space_group": "P2_1/c", "property": "refractive index and optical absorption", "method": {"name": "r²SCAN+rVV10 by independent particles, moved to HSE06's gap, without excitons, local fields, phonons or spin–orbit coupling", "program": "dft", "known_error": "In our tests on 54 crystals with direct gaps over 1.2 eV, it missed the refractive index measured below the gap by 3% on average, while Abbe numbers were about a quarter too high, and absorption near the edge was often only half the measured."}, "notes": ["Local fields, which are strong in a molecule or a molecular ion, would lower the index most along its bonds, and can halve the birefringence. If p, d or f levels of Te form a band edge, spin–orbit coupling mixes them, which can brighten a weak or forbidden transition, though not one that parity forbids, and can shrink the spread between polarisations.", "The onsets share the error of HSE06's gap. In our tests on 80 compounds of Cu or Ag, HSE06 missed the measured gap by 0.35 eV on average, and was usually too narrow.", "The remaining notes are on the crystal's structure and ground state.", "r²SCAN+rVV10 puts Cu's and Ag's filled d levels too high, so such a compound's gap is typically 0.6 to 1.1 eV too narrow, and can close."], "structure": {"cell": {"a": 7.827, "b": 10.795, "c": 8.571, "beta": 106.09}, "sites": [["Cs", "4e", 0.0099, 0.2329, 0.3824], ["Ag", "4e", 0.4248, 0.7464, 0.4787], ["Te", "4e", 0.42, 0.0074, 0.2289], ["S", "4e", 0.2433, 0.5532, 0.9012], ["S", "4e", 0.2431, 0.5461, 0.4661], ["S", "4e", 0.3772, 0.2269, 0.2223]], "relaxed_in": "r²SCAN+rVV10", "starting_structure": "a calculated one from the Materials Cloud three-dimensional crystals database, as copied in the data set Massive Atomic Diversity"}, "values": {"refractive_index_at_long_wavelengths": 2.34, "electronic_permittivity": 5.48, "refractive_index_at_589_nm": 2.5, "refractive_index_at_589_nm_by_polarisation": {"perpendicular to the bc plane": 2.27, "along c": 2.6, "along b": 2.62}, "birefringence_at_long_wavelengths": 0.269, "birefringence_at_589_nm": 0.348, "abbe_number": 9.8, "onset_of_direct_absorption_at_1_per_μm_eV": 2.99, "onset_above_band_gap_eV": 0.2, "onset_of_direct_absorption_at_10_per_μm_eV": 3.28, "direct_absorption_at_589_nm_per_μm": 0, "efficiency_of_an_ideal_solar_cell_0.5_μm_thick_by_direct_absorption_percent": 4.7}, "ground_state": {"method": "r²SCAN+rVV10", "program": "dft", "energy_above_hull_meV_per_atom": 0, "magnetic_order": "none"}, "notes_on_the_results": {"notes": ["Every transition is moved up by 0.71 eV, which makes the least direct gap 2.79 eV, as in HSE06. That is also its band gap.", "The transition across r²SCAN+rVV10's least direct gap, at Γ, is forbidden or nearly so: its Kane energy 2|p|²/m is under 0.01 eV. The first transition at that point whose mean Kane energy is 1 eV or more lies 0.82 eV higher.", "Some polarisation reaches 1 per μm at 2.95 eV, and at 3.04 eV all of them do, a spread of 0.08 eV. The first polarisation lies along b and the last at 24° from a, 90° apart.", "Up to 10 eV, the mean ε₂, smoothed, has peaks of 8.0 at 4.3 eV, 6.4 at 7.1 eV and 6.7 at 8.4 eV.", "Sunlight (AM1.5G) offers 3.2 mA/cm² above the band gap of 2.79 eV, of which a film 500 nm thick on a mirror, with no reflection at its front, absorbs 2.0. With only the radiative loss of a perfect absorber with that gap, a film's efficiency would be 4.7%."]}, "run_times": {"this_property": ["HSE06 single point with band energies (24 atoms, 20 k-points, bands at 9 k-points): 62 s on 32 vCPUs (AMD EPYC).", "r²SCAN+rVV10 single point with independent-particle optics, 2 runs (24 atoms, 24 k-points): 23 s (1 k-point for the optics, 45 empty bands) and 18 min (123 empty bands) on 16 vCPUs (AMD EPYC).", "Together these used 5.6 vCPU-hours."]}}